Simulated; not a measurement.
{"formula": "Cu2MgSe2", "space_group": "P2_1", "property": "band gap", "method": {"name": "HSE06, without phonons or spin–orbit coupling, but for the values that name the coupling", "program": "dft", "known_error": "In our tests on 80 compounds of Cu or Ag, HSE06 missed the measured gap by 0.35 eV on average, and was usually too narrow."}, "notes": ["Coordinates of k are in the reciprocal axes of the conventional cell."], "structure": {"cell": {"a": 4.159, "b": 4.16, "c": 12.29, "beta": 93.33}, "sites": [["Cu", "2a", 0.0754, 0, 0.0517], ["Cu", "2a", 0.1512, 0.8479, 0.468], ["Mg", "2a", 0.291, 0.9958, 0.7389], ["Se", "2a", 0.1827, 0.5001, 0.1385], ["Se", "2a", 0.3509, 0.4978, 0.6166]], "relaxed_in": "r²SCAN", "starting_structure": "a calculated one from the Alexandria database"}, "values": {"band_gap_eV": 1.15, "gap_type": "indirect", "valence_top_at": "zone-boundary point k = (0.5, 0, 0)", "conduction_bottom_at": "Γ", "least_direct_gap_eV": 1.25, "least_direct_gap_at": "Γ", "band_gap_with_spin_orbit_eV": 1.15}, "ground_state": {"method": "r²SCAN", "program": "dft", "energy_above_hull_meV_per_atom": 104, "band_gap_eV": 0.42, "magnetic_order": "none"}, "notes_on_the_results": {"notes": ["Spin–orbit coupling doesn't change the gap in r²SCAN on this structure, and so is taken not to change HSE06's."]}, "run_times": {"this_property": ["HSE06 single point with band energies (10 atoms, 98 k-points, bands at 2 k-points): 69 s on 16 vCPUs (Intel Xeon).", "r²SCAN+SOC single point with band energies (10 atoms, 80 k-points, with a search for the band edges over many further k-points): 48 s on 16 vCPUs (Intel Xeon).", "Together these used 31 vCPU-minutes.", "Of these, the runs added for a study of the band edges with spin–orbit coupling (methods run: r²SCAN+SOC) used 13 vCPU-minutes.", "A calculation may also rest on runs that weren't added for it."]}}